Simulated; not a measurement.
{"formula": "B2AsP", "space_group": "I-42d", "property": "second-order optical susceptibility", "method": {"name": "r²SCAN perturbation theory to third order, for the electrons at low frequency with the ions held", "program": "The DFT code, with our own scripts for the figures over directions", "known_error": "In our tests on CdTe, ZnGeP₂, GaAs and ZnO, whose gaps in r²SCAN are under 1.5 eV, the largest entries were 1.2, 1.2, 1.35 and 3.2 times those measured with infrared light (ZnO's by Zu et al., arXiv:2304.14532), and a smaller entry was far rougher."}, "notes": ["The response has local fields but no excitons, and keeps r²SCAN's own gap, which is about 1.4 eV on its k-mesh, though a mesh can miss the band edges.", "d is half of χ⁽²⁾, in Voigt's notation with x, y and z along a, b and c. Symmetry, and Kleinman's at low frequency, gives the entries that aren't listed, and all change sign in the inverted crystal.", "A powder's d is Kurtz and Perry's root mean square over orientations, which ignores phase matching. The largest d is a size, without its sign.", "A direction in square brackets is a lattice vector's.", "The remaining notes are on the crystal's structure and ground state.", "The gap in r²SCAN is typically 20 to 30% too narrow, by our tests."], "structure": {"cell": {"a": 4.659, "c": 9.305}, "sites": [["B", "8d", 0.2684, 0.25, 0.125], ["As", "4a", 0, 0, 0], ["P", "4b", 0, 0, 0.5]], "relaxed_in": "r²SCAN", "starting_structure": "a calculated one from the Alexandria database"}, "values": {"powder_d_pm_per_V": 10.6, "largest_d_with_pump_and_harmonic_polarised_alike_pm_per_V": 14.5, "light_polarised_for_that_d": "along [221]", "d_pm_per_V": {"d14": 12.6}, "refractive_indices_for_light_polarised": {"across c": 3.022, "along c": 3.017}, "miller_ratio_pm_per_V": 0.02}, "ground_state": {"method": "r²SCAN", "program": "dft", "energy_above_hull_meV_per_atom": 17, "magnetic_order": "none"}, "notes_on_the_results": {"notes": ["Miller's ratio is the powder's d over the cube of the mean linear susceptibility. The run bounds its own numerical error at 0.04 pm/V in an entry of d."]}, "run_times": {"this_property": ["r²SCAN DFPT Raman tensors and χ⁽²⁾ with their ground state (8 atoms, 5×5×5 k-mesh, 12×12×12 k-mesh for the density and further k-points of its own for the field's response): 1.8 min on 16 vCPUs (AMD EPYC)."]}}